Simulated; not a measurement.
{"formula": "C11H10O2", "space_group": "P-1", "property": "band gap", "method": {"name": "HSE06, without phonons or spin–orbit coupling, but for the values that name the coupling", "program": "dft", "known_error": ""}, "notes": ["Coordinates of k are in the reciprocal axes of the conventional cell."], "structure": {"cell": {"a": 6.716, "b": 7.186, "c": 9.749, "alpha": 96, "beta": 106.78, "gamma": 109.45}, "sites": [["C", "2i", 0.0046, 0.2368, 0.3994], ["C", "2i", 0.1012, 0.8698, 0.7592], ["C", "2i", 0.1058, 0.7609, 0.8687], ["C", "2i", 0.1967, 0.0825, 0.8], ["C", "2i", 0.205, 0.8625, 0.0155], ["C", "2i", 0.2937, 0.182, 0.9458], ["C", "2i", 0.2915, 0.8294, 0.2656], ["C", "2i", 0.3016, 0.0742, 0.0582], ["C", "2i", 0.3942, 0.0453, 0.3103], ["C", "2i", 0.4011, 0.1668, 0.2124], ["C", "2i", 0.4903, 0.6089, 0.7358], ["H", "2i", 0.029, 0.5969, 0.8413], ["H", "2i", 0.0795, 0.4, 0.4116], ["H", "2i", 0.1191, 0.796, 0.5448], ["H", "2i", 0.1363, 0.1856, 0.4559], ["H", "2i", 0.1918, 0.1687, 0.7148], ["H", "2i", 0.3635, 0.3461, 0.9753], ["H", "2i", 0.3486, 0.5491, 0.7744], ["H", "2i", 0.3915, 0.463, 0.222], ["H", "2i", 0.4282, 0.5659, 0.6163], ["H", "2i", 0.4694, 0.1096, 0.4274], ["O", "2i", 0.2027, 0.7453, 0.1167], ["O", "2i", 0.2749, 0.7105, 0.3463]], "relaxed_in": "r²SCAN+rVV10", "starting_structure": "a measured one from the Crystallography Open Database"}, "values": {"band_gap_eV": 3.51, "gap_type": "indirect, but nearly direct", "valence_top_at": "Γ", "conduction_bottom_at": "zone-boundary point k = (0, 0, 0.5)", "least_direct_gap_eV": 3.53, "least_direct_gap_at": "Γ", "band_gap_with_spin_orbit_eV": 3.51}, "ground_state": {"method": "r²SCAN+rVV10", "program": "dft", "energy_above_hull_meV_per_atom": 159, "band_gap_eV": 2.82, "magnetic_order": "none"}, "notes_on_the_results": {"notes": ["Spin–orbit coupling doesn't change the gap in r²SCAN on this structure, and so is taken not to change HSE06's.", "The remaining notes are on the crystal's structure and ground state.", "Its volume ends 8% smaller than in the measured structure from which it began. The calculation leaves out thermal and zero-point expansion."]}, "run_times": {"this_property": ["HSE06 single point with band energies (46 atoms, 24 k-points, bands at 4 k-points): 54 s on 16 vCPUs (Intel Xeon).", "r²SCAN single point, 2 runs (46 atoms): 11 s (24 k-points) and 19 s (112 k-points) on 16 vCPUs (Intel Xeon).", "r²SCAN single point with band energies, 2 runs (46 atoms, 24 k-points): 10 s (bands at 14 k-points) and 28 s (bands at 116 k-points) on 16 vCPUs (Intel Xeon).", "r²SCAN+SOC single point with band energies (46 atoms, 24 k-points, with a search for the band edges over many further k-points): 25 s on 16 vCPUs (Intel Xeon).", "Together these used 39 vCPU-minutes.", "Of these, the runs added for a study of the band edges with spin–orbit coupling (methods run: r²SCAN, r²SCAN+SOC) used 25 vCPU-minutes.", "A calculation may also rest on runs that weren't added for it."]}}